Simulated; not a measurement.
{"material": "amorphous SiO₂/largely crystalline HfO₂ with an oxide layer of 50% Ga and 50% V", "family": "dipole layers between amorphous silica and largely crystalline hafnia", "design": {"dopant": "V", "codopant": "Ga", "share": 50}, "added_cations_1e14_per_cm2": {"Ga": 3.63, "V": 3.63}, "method": "Learned potentials made this structure. NEP89 quenched the two films, and PET-MAD relaxed them, and then, with every mass set to 25 u, melted the middle of the stack at 5000 K, held it at 3200 K for 4.5 ps, cooled it to 1400 K in 9 ps and then to 100 K, and relaxed it. r²SCAN at 500 eV (PAW, Γ point, dipole correction) then relaxed it for up to 12 steps, towards 0.12 eV/Å. Atoms tagged 0 stayed where the potentials put them, and those tagged 2 moved as one body. The undoped stacks' and crystalline oxides' values were calculated beforehand in the DFT code, with the same PAW files. A threshold shift is the vacuum step of a blank, which is the same stack with a layer of HfO₂, less this stack's.", "check_against_measurements": "This method missed its check: for six elements, differences between mean shifts were 0.32 V off, where 0.25 was allowed and predicting no change gives 0.44. That supports a large change's direction, and not its size. The other quantities are unchecked. No measured shift was compared for Ga. No measured shift was compared for V.", "limits": "There is no silicon channel, gate metal or fixed charge, and the layer was put at the interface by hand. The potentials have no explicit long-range electrostatics. PET-MAD's energies favour large dipoles more than r²SCAN's do, so it probably exaggerates differences between layers. The slab's free faces can set its gap. The melt's height is fixed by an assumed volume for each oxide, which the added thickness mostly repeats.", "note": "This is one small glass. Its step scatters from glass to glass by 0.6 to 1.2 V, depending on the layer, so only the mean of many is a prediction. A state's shares are as the DFT code divides it among the atoms, and another division would give other shares.", "zero_of_the_shifts": "The blank only adds HfO₂ to HfO₂, which should shift nothing, yet its vacuum step lies 0.26 ± 0.05 V from that of the stack with no layer, for an unknown cause. So the zero of these shifts is unsure by about that much, and those from the blank were mostly more negative than the measured ones. This layer's mean shift is negative from the blank and positive from the stack with no layer, so the calculation doesn't show which way it moves a threshold.", "threshold_shift_of_all_cells_V": {"mean": -0.063, "standard_error": 0.073, "cells": 124, "mean_from_the_stack_with_no_layer": 0.216}, "r2SCAN": {"vacuum_step_hafnia_less_silica_eV": -1.327, "slab_gap_eV": 2.151, "highest_filled_state_shares": {"O": 0.95, "Si": 0.0, "Hf": 0.03, "V": 0.01, "Ga": 0.01}, "lowest_empty_state_shares": {"O": 0.25, "Si": 0.0, "Hf": 0.02, "V": 0.72, "Ga": 0.01}, "threshold_shift_V": 0.182, "largest_force_left_eV_per_angstrom": 0.074, "dopants": {"Ga": {"effective_coordination_number": 3.85, "oxygen_bond_angstrom": 1.844, "share_of_its_oxygens_on_Si": 0.31, "share_of_its_oxygens_on_Hf": 0.56}, "V": {"effective_coordination_number": 3.7, "oxygen_bond_angstrom": 1.718, "share_of_its_oxygens_on_Si": 0.06, "share_of_its_oxygens_on_Hf": 0.75}}, "Si_O_Si_bridges": 41, "oxygens_on_one_Si": 14, "O_O_bonds": 0}, "structure_from_the_learned_potentials": {"cell_angstrom": [10.5, 10.5, 29.0], "elements": "O O O O O O O O O Si O O Si Si O Si Si Si O O O O O O O Si O O O O O Si O O O O O O O O O O Si Si Si O Si O O O Si O O O Si Si O O Si Si Si O Si O Si Si O O Si O Si Si O Hf O O Hf Hf Hf O O Hf Hf O O O O Hf O O O O Hf Hf Hf Hf Hf O O O O Hf Hf O O O Hf O Hf O O O Hf Hf O O Hf O O Hf O Hf O O O Hf Hf O O O O O O Hf O O O O O O O O O O O O O V V O O O Ga V O O V O O O Ga O O Ga O O Ga O", "tags": "011011101101010001010010001001110010000111001101111111010001000001001111211122121221111211221111112221122222122211212222221212211111221222121111111111111111111111111111", "positions_angstrom": [[2.528, 2.356, 7.716], [4.246, 9.043, 12.871], [9.769, 0.141, 10.552], [9.384, 2.866, 5.443], [3.359, 4.307, 11.431], [0.662, 4.266, 11.682], [0.103, 2.132, 15.738], [5.701, 1.542, 8.101], [2.324, 0.419, 11.621], [2.312, 8.088, 9.78], [9.777, 0.232, 5.713], [2.636, 7.105, 10.988], [1.121, 2.605, 8.49], [9.505, 0.242, 12.152], [4.651, 5.591, 5.173], [5.046, 5.304, 8.328], [5.757, 1.38, 6.488], [0.098, 9.89, 9.408], [10.267, 6.33, 7.529], [2.241, 2.618, 13.132], [6.161, 8.542, 7.831], [0.676, 4.146, 8.333], [6.908, 8.758, 13.357], [8.3, 8.687, 6.161], [2.06, 7.514, 8.314], [2.782, 2.344, 6.097], [3.925, 1.566, 9.904], [6.246, 7.569, 5.388], [6.214, 5.723, 7.296], [0.78, 8.592, 10.117], [1.58, 0.115, 9.058], [9.59, 4.587, 11.418], [2.756, 3.814, 5.41], [6.211, 10.37, 6.014], [6.356, 2.113, 10.66], [10.495, 1.789, 7.649], [9.468, 9.701, 8.167], [2.093, 6.323, 6.004], [4.251, 1.66, 5.875], [3.763, 8.899, 9.417], [1.414, 2.343, 10.044], [6.064, 8.687, 10.566], [6.706, 8.83, 6.334], [8.045, 3.649, 6.03], [2.422, 1.059, 10.156], [5.632, 8.606, 19.362], [3.29, 5.213, 5.992], [4.984, 7.713, 14.954], [0.125, 1.188, 12.841], [4.951, 6.582, 9.363], [1.733, 1.08, 13.009], [5.311, 3.958, 9.205], [8.033, 0.909, 12.283], [8.675, 3.24, 11.277], [1.117, 7.121, 7.043], [7.445, 2.359, 11.835], [1.428, 1.684, 5.449], [7.371, 4.934, 5.201], [9.78, 4.975, 8.295], [2.084, 4.082, 12.428], [6.162, 5.963, 5.69], [6.855, 2.518, 6.053], [9.676, 9.382, 6.597], [8.59, 4.231, 7.47], [10.389, 1.69, 6.017], [5.262, 8.271, 9.213], [3.717, 4.89, 7.522], [0.492, 8.458, 6.351], [0.236, 9.792, 18.847], [9.411, 5.245, 9.885], [5.295, 2.325, 9.472], [2.035, 5.76, 15.079], [3.476, 9.114, 23.827], [8.56, 9.01, 14.666], [10.396, 5.707, 20.272], [1.437, 5.41, 18.083], [1.727, 2.713, 23.396], [1.728, 7.962, 23.394], [10.366, 4.022, 17.16], [6.979, 6.673, 23.763], [3.63, 0.277, 20.115], [3.476, 5.298, 22.296], [5.227, 7.962, 23.395], [0.483, 8.235, 18.945], [3.717, 2.358, 16.676], [3.81, 9.942, 16.543], [7.148, 0.319, 20.097], [10.48, 0.049, 22.296], [8.63, 4.194, 15.804], [0.49, 5.225, 15.483], [10.475, 3.864, 23.82], [5.226, 9.429, 22.007], [1.731, 1.761, 19.6], [3.877, 9.449, 18.618], [5.344, 1.787, 19.762], [3.296, 9.008, 14.725], [3.171, 4.241, 17.904], [3.378, 5.439, 20.002], [10.478, 6.674, 23.763], [3.478, 1.424, 23.769], [1.728, 4.178, 22.005], [7.124, 4.141, 17.444], [5.1, 6.48, 19.546], [8.729, 9.433, 22.003], [1.729, 1.451, 21.815], [8.73, 6.704, 21.808], [8.727, 2.711, 23.389], [10.478, 9.116, 23.82], [7.33, 9.325, 18.594], [6.974, 3.862, 23.816], [5.224, 1.45, 21.809], [6.978, 1.423, 23.76], [8.812, 1.718, 19.622], [1.552, 6.658, 19.635], [5.227, 6.701, 21.811], [3.599, 2.741, 19.459], [5.225, 2.712, 23.39], [8.726, 4.181, 22.001], [8.733, 1.453, 21.807], [10.476, 5.298, 22.294], [1.73, 6.7, 21.811], [6.977, 0.046, 22.294], [10.486, 0.154, 20.223], [3.477, 3.865, 23.822], [10.479, 2.682, 19.952], [6.976, 5.298, 22.294], [3.477, 0.047, 22.3], [8.864, 4.931, 18.263], [6.643, 5.88, 16.368], [1.612, 0.056, 18.362], [3.172, 7.919, 19.554], [7.02, 2.833, 19.307], [1.73, 9.426, 22.003], [8.728, 7.964, 23.391], [9.277, 10.411, 18.19], [3.477, 6.673, 23.766], [10.477, 1.423, 23.766], [5.225, 4.179, 22.0], [8.311, 7.827, 19.081], [6.978, 9.114, 23.82], [1.522, 2.935, 17.92], [10.081, 9.945, 15.846], [5.22, 4.747, 18.238], [5.439, 0.565, 18.102], [6.894, 5.683, 20.152], [6.293, 2.569, 16.419], [5.391, 6.634, 12.239], [5.889, 7.378, 16.311], [9.534, 1.01, 16.267], [9.022, 2.336, 17.635], [7.006, 8.794, 16.595], [6.791, 2.97, 13.19], [8.683, 6.177, 19.744], [5.678, 8.329, 12.31], [2.253, 5.258, 13.549], [8.891, 7.189, 14.967], [4.765, 1.143, 16.439], [9.095, 5.385, 12.734], [8.123, 0.829, 15.207], [3.084, 5.03, 16.068], [3.969, 5.97, 11.326], [4.725, 7.31, 17.56], [9.501, 9.371, 12.988], [6.806, 2.056, 14.711], [2.215, 0.068, 14.167], [5.248, 0.9, 14.831], [9.227, 5.458, 14.557], [2.198, 7.403, 15.058]]}, "structure_after_r2SCAN": {"cell_angstrom": [10.5, 10.5, 29.0], "elements": "O O O O O O O O O Si O O Si Si O Si Si Si O O O O O O O Si O O O O O Si O O O O O O O O O O Si Si Si O Si O O O Si O O O Si Si O O Si Si Si O Si O Si Si O O Si O Si Si O Hf O O Hf Hf Hf O O Hf Hf O O O O Hf O O O O Hf Hf Hf Hf Hf O O O O Hf Hf O O O Hf O Hf O O O Hf Hf O O Hf O O Hf O Hf O O O Hf Hf O O O O O O Hf O O O O O O O O O O O O O V V O O O Ga V O O V O O O Ga O O Ga O O Ga O", "tags": "011011101101010001010010001001110010000111001101111111010001000001001111211122121221111211221111112221122222122211212222221212211111221222121111111111111111111111111111", "positions_angstrom": [[2.528, 2.356, 7.716], [4.185, 9.133, 12.674], [9.778, 0.223, 10.472], [9.384, 2.866, 5.443], [3.304, 4.348, 11.223], [0.606, 4.302, 11.581], [0.008, 2.234, 15.441], [5.701, 1.542, 8.101], [2.28, 0.402, 11.555], [2.31, 8.13, 9.761], [9.777, 0.232, 5.713], [2.647, 7.186, 10.994], [1.121, 2.605, 8.49], [9.493, 0.289, 12.06], [4.651, 5.591, 5.173], [5.046, 5.304, 8.328], [5.757, 1.38, 6.488], [0.106, 9.916, 9.373], [10.267, 6.33, 7.529], [2.238, 2.669, 12.971], [6.161, 8.542, 7.831], [0.676, 4.146, 8.333], [6.871, 8.836, 13.278], [8.3, 8.687, 6.161], [2.06, 7.514, 8.314], [2.782, 2.344, 6.097], [3.921, 1.583, 9.898], [6.246, 7.569, 5.388], [6.214, 5.723, 7.296], [0.781, 8.634, 10.105], [1.593, 0.119, 8.994], [9.542, 4.617, 11.323], [2.756, 3.814, 5.41], [6.211, 10.37, 6.014], [6.362, 2.093, 10.598], [10.495, 1.789, 7.649], [9.468, 9.701, 8.167], [2.093, 6.323, 6.004], [4.251, 1.66, 5.875], [3.76, 8.933, 9.372], [1.415, 2.333, 10.036], [6.06, 8.692, 10.536], [6.706, 8.83, 6.334], [8.045, 3.649, 6.03], [2.425, 1.051, 10.102], [5.474, 8.666, 19.07], [3.29, 5.213, 5.992], [4.836, 7.714, 14.652], [0.087, 1.26, 12.749], [4.92, 6.598, 9.342], [1.692, 1.146, 12.897], [5.33, 3.965, 9.194], [8.02, 0.942, 12.214], [8.692, 3.237, 11.148], [1.117, 7.121, 7.043], [7.458, 2.388, 11.733], [1.428, 1.684, 5.449], [7.371, 4.934, 5.201], [9.78, 4.975, 8.295], [2.058, 4.118, 12.249], [6.162, 5.963, 5.69], [6.855, 2.518, 6.053], [9.676, 9.382, 6.597], [8.59, 4.231, 7.47], [10.389, 1.69, 6.017], [5.25, 8.283, 9.188], [3.717, 4.89, 7.522], [0.492, 8.458, 6.351], [0.068, 9.84, 18.524], [9.36, 5.305, 9.832], [5.283, 2.336, 9.448], [1.929, 5.812, 14.845], [3.314, 9.173, 23.506], [8.544, 9.058, 14.526], [10.24, 5.766, 19.96], [1.286, 5.449, 17.793], [1.566, 2.772, 23.075], [1.566, 8.021, 23.073], [10.249, 4.077, 16.899], [6.817, 6.732, 23.442], [3.464, 0.326, 19.797], [3.315, 5.357, 21.975], [5.066, 8.02, 23.074], [0.31, 8.283, 18.632], [3.597, 2.389, 16.389], [3.716, 9.959, 16.248], [6.975, 0.381, 19.798], [10.319, 0.107, 21.975], [8.503, 4.216, 15.562], [0.395, 5.242, 15.213], [10.313, 3.923, 23.499], [5.064, 9.487, 21.686], [1.598, 1.794, 19.291], [3.745, 9.498, 18.312], [5.216, 1.841, 19.447], [3.162, 9.022, 14.473], [3.03, 4.292, 17.646], [3.222, 5.498, 19.687], [10.316, 6.733, 23.442], [3.317, 1.483, 23.448], [1.566, 4.236, 21.684], [6.978, 4.216, 17.193], [4.95, 6.541, 19.242], [8.568, 9.491, 21.682], [1.568, 1.51, 21.494], [8.569, 6.762, 21.488], [8.566, 2.77, 23.068], [10.316, 9.174, 23.5], [7.173, 9.394, 18.29], [6.813, 3.921, 23.495], [5.062, 1.508, 21.488], [6.817, 1.481, 23.439], [8.679, 1.772, 19.338], [1.392, 6.716, 19.32], [5.066, 6.759, 21.49], [3.463, 2.787, 19.184], [5.064, 2.771, 23.069], [8.565, 4.24, 21.68], [8.571, 1.511, 21.486], [10.315, 5.356, 21.973], [1.568, 6.758, 21.49], [6.816, 0.105, 21.973], [10.349, 0.202, 19.908], [3.316, 3.924, 23.501], [10.346, 2.732, 19.649], [6.815, 5.356, 21.973], [3.316, 0.106, 21.979], [8.726, 4.995, 17.982], [6.529, 5.907, 16.035], [1.434, 0.111, 18.029], [3.016, 7.955, 19.186], [6.892, 2.887, 19.024], [1.568, 9.485, 21.682], [8.567, 8.023, 23.07], [9.095, 10.457, 17.916], [3.315, 6.732, 23.445], [10.316, 1.482, 23.445], [5.063, 4.238, 21.679], [8.139, 7.9, 18.793], [6.816, 9.172, 23.499], [1.402, 2.972, 17.626], [10.056, 10.013, 15.662], [5.079, 4.802, 17.955], [5.305, 0.605, 17.794], [6.746, 5.742, 19.826], [6.181, 2.623, 16.215], [5.372, 6.654, 12.178], [5.781, 7.406, 15.992], [9.491, 1.096, 16.032], [8.946, 2.376, 17.365], [6.878, 8.83, 16.306], [6.809, 3.071, 13.048], [8.532, 6.252, 19.442], [5.637, 8.355, 12.257], [2.254, 5.322, 13.333], [8.837, 7.236, 14.84], [4.632, 1.167, 16.132], [8.989, 5.451, 12.575], [8.048, 0.861, 15.044], [2.987, 5.111, 15.838], [3.947, 6.002, 11.261], [4.65, 7.338, 17.252], [9.504, 9.396, 12.854], [6.775, 2.133, 14.544], [2.148, 0.159, 14.076], [5.204, 0.984, 14.555], [9.117, 5.513, 14.375], [2.033, 7.452, 14.837]]}, "run_times": ["melt and quench of 2 cells with the learned potential PET-MAD, 64 runs (168 atoms): 2,579 to 6,578 s each on 4 vCPUs (AMD EPYC, Intel Xeon).", "r²SCAN relaxation, 128 runs (168 atoms): 126 to 1,663 s each on 16 vCPUs (AMD EPYC, Intel Xeon).", "HSE06 single point, 4 runs (168 atoms): 616 to 1,709 s each on 16 vCPUs (AMD EPYC, Intel Xeon)."]}